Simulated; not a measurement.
{"formula": "EuYbSi4N7", "space_group": "P6_3mc", "property": "magnetic moments under pressure", "method": {"name": "r²SCAN, from cells of slightly less and more volume with the shape and atoms relaxed, at 0 K", "program": "dft", "known_error": "In our tests of r²SCAN on three strongly magnetic metals, the net moment's fall with pressure was within 12% of the measured one in two of them, but three times too small in YFe₂, and in 29 crystals whose d ln m/d ln V was 1 or more, another meta-GGA found no magnetic order in half, and typically differed by a factor of two in the rest."}, "notes": ["The values leave out spin–orbit coupling.", "The remaining notes are on the crystal's structure and ground state.", "r²SCAN can make the volume of a compound of divalent Eu 5% too small. r²SCAN binds trivalent Yb too weakly, by about 0.6 eV for each Yb atom beyond its usual error, and divalent YbCl₂ by 0.4, in our tests against measurement. It also puts Yb's filled 4f levels too high, which narrows the gap of a compound of divalent Yb or closes it.", "r²SCAN can give a metal moments that are too large, or that the real one lacks, and can choose the wrong order."], "caution": "Some of these results are doubtful; see the notes after them.", "structure": {"cell": {"a": 5.978, "c": 9.774}, "sites": [["Eu", "2b", "1/3", "2/3", 0], ["Yb", "2b", "1/3", "2/3", 0.3654], ["Si", "2a", 0, 0, 0.44], ["Si", "6c", 0.1735, 0.8265, 0.6742], ["N", "2a", 0, 0, 0.2497], ["N", "6c", 0.1534, 0.8466, 0.5008], ["N", "6c", 0.4897, 0.5103, 0.7257]], "relaxed_in": "r²SCAN", "starting_structure": "a measured one from the Crystallography Open Database"}, "values": {"log_moment_slope_with_log_volume": null, "hydrostatic_bulk_modulus_GPa": null}, "ground_state": {"method": "r²SCAN", "program": "dft", "energy_above_hull_meV_per_atom": 0, "magnetic_order": "antiferromagnetic", "kind_of_order_is_decided_in_this_method": false}, "notes_on_the_results": {"notes": ["Under pressure no slope is given, since this state's structure is not its own minimum.", "Its elastic constants didn't settle whether the structure is mechanically stable, and these results are for it with its symmetry kept.", "The remaining notes are on the crystal's structure and ground state.", "The magnetic order is undecided, since the lowest states are too close to rank with confidence.", "Its orbitals stay ordered only under a strain of 1.5%, more than they cause, so that was kept, and its energy is a little above its minimum.", "A distortion to a lower symmetry shifts atoms by up to 0.01 Å, which is averaged out in the structure that is given.", "The ground state's Fermi level lies about 0.1 eV below a gap of about 1.8 eV, with 2 holes between them for every 26 atoms. r²SCAN puts europium's filled 4f states too high, which often closes a gap. In that functional the crystal's electrons nearly fill whole bands, so the real one may well be a semiconductor.", "A further run with spin–orbit coupling ended with markedly other moments than the ground state's, which may or may not be the coupling's doing."]}}